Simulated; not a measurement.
{"formula": "C4H10Co2Cs2O12P4", "space_group": "P2_1/c", "property": "electric field gradients and quadrupole couplings", "method": {"name": "r²SCAN+rVV10", "program": "dft", "known_error": "In our tests on 74 crystals, none a known magnet or with a U, 83 quadrupole couplings lay typically 10% from the measured ones, but small ones can be far off, and in four salts with nearly degenerate d orbitals Fe's Mössbauer splittings were mostly 1.6 to 3 times too large."}, "notes": ["The gradients are for atoms at rest. Vzz is the tensor's principal value of largest size. A coupling is the size of eQVzz/h, for the isotope's tabulated quadrupole moment Q (Stone, IAEA, INDC(NDS)-0833, 2021). A site's number counts its element's sites in the structure's order.", "The gradients are those of the magnetic state, whose order, uneven filling of the orbitals or slight distortion can give a site a gradient or an asymmetry that the structure's symmetry forbids. Where it makes a site's atoms differ, the largest is given. An NQR line leaves out the hyperfine field of that order, which would split it.", "Our tests had no ²H. Where water or a CH₃, NH₃ or NH₄ group turns, a measured coupling is an average, and can be far smaller.", "The remaining notes are on the crystal's structure and ground state.", "Without a U, the gap in r²SCAN+rVV10 of a compound with moments on an open d shell can be several times too narrow.", "r²SCAN+rVV10 can choose the wrong magnetic order, or give one to a crystal that really has none."], "caution": "Some of these results are doubtful; see the notes after them.", "values": {"sites": {"Cs": {"Vzz_1e21_V_per_m2": 9.5, "asymmetry": 0.42, "isotope": "133Cs", "quadrupole_coupling_size_MHz": 0.788, "highest_NQR_line_MHz": 0.166}, "Co": {"Vzz_1e21_V_per_m2": -1.01, "asymmetry": 0.19, "Vzz_axis": "at 55° to its shortest bond (to O)", "isotope": "59Co", "quadrupole_coupling_size_MHz": 10.3, "highest_NQR_line_MHz": 2.19}, "H1": {"Vzz_1e21_V_per_m2": 2.75, "asymmetry": 0.05, "isotope": "2H", "quadrupole_coupling_size_MHz": 0.19, "highest_NQR_line_MHz": 0.145}, "H2": {"Vzz_1e21_V_per_m2": 2.79, "asymmetry": 0.03, "isotope": "2H", "quadrupole_coupling_size_MHz": 0.193, "highest_NQR_line_MHz": 0.146}, "H3": {"Vzz_1e21_V_per_m2": 1.04, "asymmetry": 0.25, "isotope": "2H", "quadrupole_coupling_size_MHz": 0.072, "highest_NQR_line_MHz": 0.058}, "H4": {"Vzz_1e21_V_per_m2": 2.67, "asymmetry": 0.03, "isotope": "2H", "quadrupole_coupling_size_MHz": 0.185, "highest_NQR_line_MHz": 0.14}, "H5": {"Vzz_1e21_V_per_m2": 2.65, "asymmetry": 0.03, "isotope": "2H", "quadrupole_coupling_size_MHz": 0.183, "highest_NQR_line_MHz": 0.139}, "C1": {"Vzz_1e21_V_per_m2": 0.81, "asymmetry": 0.57}, "C2": {"Vzz_1e21_V_per_m2": 1.03, "asymmetry": 0.45}, "P1": {"Vzz_1e21_V_per_m2": -1.96, "asymmetry": 0.49}, "P2": {"Vzz_1e21_V_per_m2": -2.43, "asymmetry": 0.94}, "O1": {"Vzz_1e21_V_per_m2": 9.41, "asymmetry": 0.08, "isotope": "17O", "quadrupole_coupling_size_MHz": 5.82, "highest_NQR_line_MHz": 1.75}, "O2": {"Vzz_1e21_V_per_m2": 8.4, "asymmetry": 0.31, "isotope": "17O", "quadrupole_coupling_size_MHz": 5.2, "highest_NQR_line_MHz": 1.53}, "O3": {"Vzz_1e21_V_per_m2": 9.07, "asymmetry": 0.23, "isotope": "17O", "quadrupole_coupling_size_MHz": 5.61, "highest_NQR_line_MHz": 1.67}, "O4": {"Vzz_1e21_V_per_m2": 10.0, "asymmetry": 0.63, "isotope": "17O", "quadrupole_coupling_size_MHz": 6.21, "highest_NQR_line_MHz": 1.75}, "O5": {"Vzz_1e21_V_per_m2": 9.08, "asymmetry": 0.13, "isotope": "17O", "quadrupole_coupling_size_MHz": 5.62, "highest_NQR_line_MHz": 1.68}, "O6": {"Vzz_1e21_V_per_m2": 8.67, "asymmetry": 0.32, "isotope": "17O", "quadrupole_coupling_size_MHz": 5.37, "highest_NQR_line_MHz": 1.58}}}, "structure": {"cell": {"a": 8.115, "b": 9.591, "c": 10.765, "beta": 101.35}, "sites": [["Cs", "4e", 0.2425, 0.0718, 0.4154], ["Co", "4e", 0.2513, 0.7229, 0.1689], ["H", "4e", 0.0456, 0.5451, 0.6398], ["H", "4e", 0.1593, 0.0267, 0.9459], ["H", "4e", 0.2462, 0.1935, 0.717], ["H", "4e", 0.3852, 0.6216, 0.4424], ["H", "4e", 0.3962, 0.1143, 0.0512], ["C", "4e", 0.0315, 0.5124, 0.4386], ["C", "4e", 0.491, 0.5503, 0.4435], ["P", "4e", 0.0243, 0.6933, 0.3918], ["P", "4e", 0.4597, 0.0392, 0.7935], ["O", "4e", 0.0714, 0.7009, 0.2609], ["O", "4e", 0.1573, 0.2413, 0.1163], ["O", "4e", 0.1478, 0.7221, 0.9897], ["O", "4e", 0.3204, 0.1472, 0.8024], ["O", "4e", 0.3762, 0.6085, 0.7216], ["O", "4e", 0.4058, 0.5634, 0.1843]], "relaxed_in": "r²SCAN+rVV10", "starting_structure": "a measured one from the Crystallography Open Database"}, "ground_state": {"method": "r²SCAN+rVV10", "program": "dft", "energy_above_hull_meV_per_atom": 50, "magnetic_order": "antiferromagnetic"}, "notes_on_the_results": {"notes": ["By Löwdin's projections, Co's d orbitals hold 7.27 electrons, and dxy + dx²−y² − (dxz + dyz)/2 − dz² is −0.04, with z along the axis of Vzz. These counts move charge from anions to cations, so they compare only between sites with like neighbours, and to about 0.03 electron. A positive imbalance makes Vzz more positive, but uneven p orbitals, which aren't counted, often outweigh it.", "Where the asymmetry is near 1, Vzz's sign and axis say little."]}, "run_times": {"this_property": ["r²SCAN+rVV10 single point with electric field gradients (68 atoms, 54 k-points, spin-polarised): 2.2 min on 16 vCPUs (AMD EPYC).", "r²SCAN+rVV10 single point (68 atoms, 54 k-points, spin-polarised): 3.1 min on 16 vCPUs (AMD EPYC).", "Together these used 86 vCPU-minutes."]}}